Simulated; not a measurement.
{"formula": "CrIr8", "space_group": "I4/mmm", "property": "relaxed structure and formation energy", "method": {"name": "r²SCAN", "program": "dft", "known_error": "On magnetic metals in our tests, it missed measured formation enthalpies by 0.08 eV per atom and volumes by 2% on average. Its competing phases and elements may have used any of our builds. Put on one zero, their energies agreed within 0.13 meV per atom in nine of ten, but about one magnetic run in fifty ended in another state."}, "notes": ["A learned potential took the relaxation's first steps, and DFT finished it. No distortion of lower symmetry was looked for, except any that an order of spins or orbitals brings, so the crystal may be unstable against one.", "The values with spin–orbit coupling rest on a further run, with no atom moved and the spins started along c. All the others leave it out.", "The hull is built from a list of measured and predicted phases of these elements, in the same method. Most of those were relaxed by a learned potential and then loosely by DFT, which in a few left the potential's cell as it was.", "In our tests the cohesive energies of 22 transition metals missed by 0.4 eV per atom on average, and a compound carries its elements' errors in proportion.", "The states at the Fermi level are averaged over about 0.1 eV.", "A label such as Ir1 counts that element's sites, in the structure's order.", "The formation energy is relative to antiferromagnetic bcc Cr and fcc Ir.", "Our list of phases has no other structure of this formula, so none was compared.", "r²SCAN puts the magnetic metals Cr, Fe and Co too low in energy beside many of their compounds, so one that has been made can seem unstable, most of all where that element is among its competing phases. In our tests, the formation energies of CoSb, Co₂P, Zr₂Co, HfCo₂, FeGe, FeSi and Cr₃Si lay about 0.1 to 0.2 eV per atom above measured ones, but those of Pt's alloys with Cr or Fe (CrPt₃, FePt, FePt₃ and Fe₃Pt) lay about as far below.", "r²SCAN can give a metal moments that are too large, or that the real one lacks, and can choose the wrong order."], "values": {"formation_energy_eV_per_atom": -0.092, "energy_above_hull_meV_per_atom": 33, "cohesive_energy_eV_per_atom": 6.81, "band_gap_eV": 0.0, "states_at_fermi_level_per_eV_per_atom": 0.78, "unenhanced_sommerfeld_coefficient_mJ_per_K2_per_mol_of_atoms": 1.83, "density_g_per_cm3": 20.94, "volume_Å3_per_atom": 14.01, "magnetic_order": "ferrimagnetic", "kind_of_order_is_decided_in_this_method": true, "net_moment_μB_per_formula_unit": 0.47, "formation_energy_with_spin_orbit_eV_per_atom": -0.097, "band_gap_with_spin_orbit_eV": 0.0, "states_at_fermi_level_with_spin_orbit_per_eV_per_atom": 0.81, "dimensions_of_bonding": 3, "is_polar": false, "nearest_neighbours_Å": {"Ir–Ir": 2.65, "Cr–Ir": 2.68}, "neighbours": {"Cr": "12 Ir (8 at 2.68 and 4 at 2.69 Å) [cuboctahedron]", "Ir1": "10 Ir at 2.65 to 2.76 Å and 2 Cr at 2.68 Å [cuboctahedron]", "Ir2": "1 Cr at 2.69 Å and 11 Ir at 2.69 to 2.75 Å [cuboctahedron]"}, "shortest_distances_of_other_pairs_Å": {"Cr–Cr": 3.82}, "lowest_mixture_of_other_formulas": [{"formula": "CrIr7", "space_group": "Fm-3m", "share_of_atoms": 0.889, "formation_energy_eV_per_atom": -0.14, "structure_is_from": "Alexandria"}, {"formula": "Ir", "share_of_atoms": 0.111}], "energy_above_that_mixture_meV_per_atom": 33}, "structure": {"cell": {"a": 8.122, "c": 3.822}, "sites": [["Cr", "2a", 0, 0, 0], ["Ir", "8h", 0.3368, 0.3368, 0], ["Ir", "8i", 0.3308, 0, 0]], "relaxed_in": "r²SCAN", "before_relaxation": {"source": "a calculated one, made by putting other elements into a structure from the Materials Project or the Crystallography Open Database and relaxing it with the learned potential PET-OMat", "space_group": "I4/mmm", "cell": {"a": 8.157, "c": 3.839}, "sites": [["Cr", "2a", 0, 0, 0], ["Ir", "8h", 0.3382, 0.3382, 0], ["Ir", "8i", 0.3294, 0, 0]]}}, "notes_on_the_results": {"notes": ["The relaxed crystal is itself among the listed phases, one from Alexandria."]}, "run_times": {"relaxation_and_ground_state": ["The learned potential PET-OMat, first guess at the structure, which DFT may not use (9 atoms): 7 s on 4 vCPUs (AMD EPYC).", "r²SCAN single point, 5 runs (9 atoms): from 9 s (360 k-points, light settings) to 28 s (648 k-points, spin-polarised) on 4 vCPUs (AMD EPYC), summing to 78 s.", "r²SCAN single point, 10 runs (spin-polarised): from 10 s (18 atoms, 180 k-points, light settings) to 1.7 min (36 atoms, 320 k-points) on 16 vCPUs (AMD EPYC), summing to 4.4 min.", "r²SCAN relaxation, 5 runs (spin-polarised): from 14 s (9 atoms, 320 k-points, 5 steps) to 83 s (36 atoms, 80 k-points, 5 steps) on 16 vCPUs (AMD EPYC), summing to 3.0 min.", "r²SCAN single point, 2 runs (9 atoms, spin-polarised, light settings): 32 s (320 k-points) and 35 s (360 k-points) on 4 vCPUs (AMD EPYC).", "r²SCAN single point with band energies (9 atoms, 1,280 k-points, bands at 159 k-points, spin-polarised): 23 s on 16 vCPUs (AMD EPYC).", "r²SCAN single point with density of states (9 atoms, 192 k-points, 1,536-point k-mesh for the density of states, spin-polarised): 14 s on 16 vCPUs (AMD EPYC).", "r²SCAN+SOC single point with density of states (9 atoms, 192 k-points, 1,536-point k-mesh for the density of states): 34 s on 16 vCPUs (AMD EPYC).", "Together these used 2.5 vCPU-hours."]}}